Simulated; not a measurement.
{"formula": "NaAl(CN2)2", "space_group": "Pbcn", "property": "spin–orbit splittings at the band edges", "method": {"name": "r²SCAN with spin–orbit coupling", "program": "dft", "known_error": "In our tests on 11 semiconductors with no atom heavier than tellurium, r²SCAN's split-off energies were typically 5% under the measured ones (in Carrier and Wei, arXiv:cond-mat/0403409), while its gaps are usually too narrow, and its spin splittings have had only one test against measurement (Sakano et al., arXiv:1205.3005)."}, "notes": ["The bands, and so the gap, were made self-consistent with spin–orbit coupling, with no atom moved.", "The crystal has an inversion, which with time reversal keeps every level twofold, so no band's spins are split.", "Coordinates of k are in the reciprocal axes of the conventional cell.", "The remaining notes are on the crystal's structure and ground state.", "The gap in r²SCAN is typically 20 to 30% too narrow, by our tests."], "values": {"r²SCAN_gap_without_the_coupling_eV": 4.14, "r²SCAN_gap_with_the_coupling_eV": 4.14, "valence_top_at": "near k = (0, 0, 0.08)", "conduction_bottom_at": "Γ", "valence_spin_splitting_meV": 0, "valence_spin_splitting_coefficient_α_eV_Å": 0, "conduction_spin_splitting_meV": 0, "conduction_spin_splitting_coefficient_α_eV_Å": 0}, "structure": {"cell": {"a": 9.157, "b": 6.891, "c": 5.513}, "sites": [["Na", "4c", 0, 0.1179, 0.25], ["Al", "4c", 0, 0.6113, 0.25], ["C", "8d", 0.243, 0.3621, 0.0953], ["N", "8d", 0.1138, 0.4084, 0.0622], ["N", "8d", 0.1304, 0.1791, 0.625]], "relaxed_in": "r²SCAN", "starting_structure": "a guess, made by putting other elements into another crystal's structure, and relaxing or resizing it with learned potentials"}, "ground_state": {"method": "r²SCAN", "program": "dft", "energy_above_hull_meV_per_atom": 0, "magnetic_order": "none"}, "notes_on_the_results": {"notes": ["Without the coupling, neither edge is a threefold level that lies clear of the other bands, so no split-off energy is given."]}, "run_times": {"this_property": ["r²SCAN+SOC single point with band energies (32 atoms, 36 k-points, with a search for the band edges over many further k-points): 40 s on 16 vCPUs (Intel Xeon)."]}}